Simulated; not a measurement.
{"formula": "Pb2CuNpO8", "space_group": "C2/m", "property": "band gap", "method": {"name": "HSE06, without phonons or spin–orbit coupling", "program": "dft", "known_error": "We have no test on such magnets, and in our tests on four magnetic dioxides of actinides HSE06 missed the measured gap by 0.3 eV on average."}, "notes": ["Whether the gap is direct is judged in the zone of the magnetic cell, which is twice as large as the crystal's primitive cell and folds its bands.", "Spin–orbit coupling, which is left out, splits a partly filled f shell, and may change this gap markedly.", "The remaining notes are on the crystal's structure and ground state.", "A partly filled 5f shell has several states in r²SCAN, and a calculation can end in one that is up to 0.1 eV per atom above the lowest, with another gap and another ranking of the magnetic orders.", "The ground state's moments on neptunium are the spins alone, without the orbital moments that spin–orbit coupling brings. The real moments on neptunium, and their order, may be quite different, or they may vanish.", "r²SCAN puts the filled 5f levels of neptunium too high and the empty ones too low, so the real gap may be much wider than r²SCAN's, as it was by 1.5 to 2 eV in our tests of three dioxides.", "r²SCAN can choose the wrong magnetic order, or give one to a crystal that really has none."], "structure": {"cell": {"a": 7.194, "b": 6.963, "c": 6.575, "beta": 96.07}, "sites": [["Pb", "4i", 0.4678, 0, 0.2372], ["Cu", "2a", 0, 0, 0], ["Np", "2c", 0, 0, 0.5], ["O", "4g", 0, 0.2925, 0], ["O", "4h", 0, 0.3084, 0.5], ["O", "4i", 0.1678, 0, 0.2425], ["O", "4i", 0.2045, 0, 0.7032]], "relaxed_in": "r²SCAN", "starting_structure": "a calculated one from the Alexandria database"}, "values": {"band_gap_eV": 2.1, "gap_type": "indirect", "least_direct_gap_eV": 2.17, "band_gap_with_spin_orbit_eV": null}, "ground_state": {"method": "r²SCAN", "program": "dft", "energy_above_hull_meV_per_atom": 63, "band_gap_eV": 0.7, "band_gap_with_spin_orbit_eV": 0.65, "magnetic_order": "antiferromagnetic"}, "notes_on_the_results": {"notes": ["HSE06 with spin–orbit coupling isn't set up here for magnets. The change that the coupling makes in r²SCAN would leave a gap of 2.05 eV, but what it does to this partly filled shell there needn't hold in HSE06."]}, "run_times": {"this_property": ["HSE06 single point with band energies, 2 runs (24 atoms, 24 k-points, bands at 8 k-points, spin-polarised): 9.9 to 14 min each on 16 vCPUs (Intel Xeon).", "PBEsol+U single point, 2 runs (24 atoms, 12 k-points, spin-polarised): 27 to 74 s each on 4 vCPUs (Intel Xeon).", "PBEsol+U single point (24 atoms, 12 k-points, spin-polarised): 32 s on 16 vCPUs (AMD EPYC).", "PBEsol+U search for the lowest filling of the orbitals (24 atoms, 12 k-points, spin-polarised, light settings): 1.9 min on 4 vCPUs (Intel Xeon).", "Together these used 6.6 vCPU-hours."]}}